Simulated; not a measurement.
{"formula": "YFe6Sn6", "space_group": "P6/mmm", "property": "optical response and colour of a metal", "method": {"name": "r²SCAN", "program": "dft", "known_error": "In our tests on 21 metals, its reflectance near 633 nm missed the measured one by 4 percentage points in the median, but by 19 to 28 in copper, TiN and AuAl₂, and in an earlier test by 38 in VN."}, "notes": ["The spectrum is that of independent particles, without local fields or spin–orbit coupling. The free electrons' damping isn't calculated, but taken as 0.1 eV. The transitions between bands are smeared by 0.1 eV, and their lifetimes, which would smooth peaks and dips, are left out.", "A reflectance is a flat surface's at normal incidence, and the colour is that of its mirror reflection in daylight. They and ε are means over polarisations. The film is free-standing and has that mean ε, and the sunlight is AM1.5G. The sphere is far smaller than the wavelength, and a value for a range is a mean over photon energy. The dip is the lowest clear local minimum from 390 to 750 nm, and its place is only rough.", "These are the figures of the magnetic order that is given, and can change much with that order. The plasma energy and colour can be far off if the moments are false.", "The lowest plasmon is taken as the first energy at which ε₁ rises through zero with an ε₂ under 2, or under 5 if that zero is sharp. The strongest peak of energy loss can lie far higher. Over 8 eV ε₁ often grazes zero, so the plasmon can be many eV wide, and another zero could have counted. Its energy hasn't been tested against measurement.", "The remaining notes are on the crystal's structure and ground state.", "r²SCAN puts the magnetic metals Cr, Fe and Co too low in energy beside many of their compounds, so one that has been made can seem unstable, most of all where that element is among its competing phases. r²SCAN puts grey tin, the reference for Sn, about 0.1 eV per atom too far below white tin, the metal (against the real difference in Mehl et al., arXiv:2010.07168). So a metal's formation energy can be about 0.1 eV too high for each Sn atom, as our fit to measured intermetallics also finds, with a wide scatter. That changes its energy above the hull only where elemental Sn is a competing phase.", "r²SCAN can give a metal moments that are too large, or that the real one lacks, and can choose the wrong order."], "values": {"unscreened_plasma_energy_of_free_electrons_eV": 2.31, "least_unscreened_plasma_energy_over_polarisations_eV": 2.15, "polarisation_of_plasmon_and_onset": "along c", "lowest_plasmon_eV": 15.6, "interband_onset_eV": null, "reflectance_percent": {"450 nm": 48, "550 nm": 52, "633 nm": 52, "650 nm": 53}, "permittivity_at_633_nm": {"ε1": 5.7, "ε2": 23}, "dip_in_reflectance": {"wavelength_nm": 460, "reflectance_percent": 47}, "interband_ε2": {"0.5 eV": 41, "0.75 eV": 46, "1 eV": 34, "1.25 eV": 30, "1.5 eV": 26, "2 eV": 23, "3 eV": 20, "5 eV": 9.4}, "colour_CIELAB": {"L*": 77, "a*": 1, "b*": 3, "C*": 3}, "sunlight_absorbed_by_an_opaque_piece_percent": 46, "daylight_through_a_10_nm_film_percent": 21, "width_of_hyperbolic_range_eV": 0.0, "absorption_of_a_small_sphere_in_water_um2_per_um3": {"400 to 700 nm": 11, "700 to 1350 nm": 4.3}, "mean_interband_ε2_from_800_to_2500_nm": 36}, "structure": {"cell": {"a": 5.421, "c": 8.954}, "sites": [["Y", "1a", 0, 0, 0], ["Fe", "6i", 0.5, 0, 0.2474], ["Sn", "2c", "1/3", "2/3", 0], ["Sn", "2d", "1/3", "2/3", 0.5], ["Sn", "2e", 0, 0, 0.3367]], "relaxed_in": "r²SCAN", "starting_structure": "a guess, made by putting other elements into another crystal's structure, and relaxing or resizing it with learned potentials"}, "ground_state": {"method": "r²SCAN", "program": "dft", "energy_above_hull_meV_per_atom": 71, "magnetic_order": "antiferromagnetic"}, "notes_on_the_results": {"notes": ["The free electrons' plasma energy is 2.31 eV (2.2 across c and 2.6 along c). The plasmon is given for light polarised along c, where the crystal conducts best. That polarisation's ε₁ first rises through zero at 0.35 eV, but with an ε₂ of 52 that is too damped to count as a plasmon. The lowest zero that is sharp, or has little loss, is the plasmon at 15.60 eV.", "Up to 8 eV, the mean ε₂ of the transitions between bands has a local peak of 49 at 0.7 eV. For light polarised along c, the ε₂ of the transitions between bands is already over 1 at 0.3 eV, the lowest energy that is looked at, so no onset is given. A clear window, in which it stays under 1 just above the plasmon, is looked for only where the plasmon lies under 5 eV.", "At 633 nm, depending on the polarisation, it reflects 50% across c and 57% along c, a contrast of 7 points.", "The absorption of a small sphere of it in water has no strong, clear peak between 0.5 and 5 eV, but rises to 57 μm² per μm³ by 5 eV. The sphere's plasmon needs ε₁ near −3.5 and a small ε₂.", "From 2.21 eV to 2.33 eV, ε₁ is negative for one polarisation and positive for another, and that is the widest of several such stretches. But to count as hyperbolic it has to be larger in size than ε₂ in both, and no such range is 0.05 eV wide. Within that stretch it comes nearest at 2.28 eV, where ε is 5.0 + 20i across c and −0.78 + 21i along c."]}, "run_times": {"this_property": ["r²SCAN single point with independent-particle optics (13 atoms, 486 k-points, 199 bands, k·p interpolation between the k-points, spin-polarised): 2.5 min on 16 vCPUs (Intel Xeon)."]}}